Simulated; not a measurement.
{"formula": "GeSb4Se4", "space_group": "P-3m1", "property": "orbital make-up of the electronic states", "method": {"name": "r²SCAN+rVV10, with Löwdin's projections of the states", "program": "our DFT code", "known_error": "In our tests on 61 crystals, our DFT code and VASP agreed within 0.05 eV on a centre and 1 point on a share nine times in ten, but another choice of orbitals often changes a share by 10 to 60% of itself, and typically moves a centre by 0.1 eV, or by 0.3 for an early metal's d and 0.7 for a metal's p."}, "notes": ["Our DFT code projects the states on free atoms' orbitals, made orthogonal by Löwdin's method, and our own script averages over energy, so counts and shares are approximate.", "A shell's centre is the mean energy of the middle 80% of its filled states, over all its element's atoms, and its marks are the means around their 10% and 90% points. Its count includes its share of the bonds, so a formally empty shell has one too.", "Energies are from the Fermi level, and states are counted down to −17 eV. A shell may have gaps between its marks, so its centre is a mean and needn't be a level. Weight in a distant band can pull a mark far out, and the centre too.", "Densities of states are of both spins, and are converged to about 5%, except beside narrow peaks and in dips. Those at the Fermi level are averaged over about 0.1 eV, so beside a steep edge they take in its tail.", "The rest of the states lies in shells that aren't named, such as most elements' outer s, or in no orbital, as between the atoms.", "These states are calculated without spin–orbit coupling, which would split Sb 5p and Se 4p.", "The remaining notes are on the crystal's structure and ground state.", "The ground state's two gaps alone don't show whether spin–orbit coupling has inverted the bands."], "caution": "The crystal's structure or ground state is in some doubt; see the notes after the results.", "structure": {"cell": {"a": 4.074, "c": 17.023}, "sites": [["Ge", "1a", 0, 0, 0], ["Sb", "2d", "1/3", "2/3", 0.2009], ["Sb", "2d", "1/3", "2/3", 0.5474], ["Se", "2c", 0, 0, 0.2906], ["Se", "2d", "1/3", "2/3", 0.9084]], "relaxed_in": "r²SCAN+rVV10", "starting_structure": "a calculated one, made by putting other elements into a structure from the Materials Project or the Crystallography Open Database and relaxing it with the learned potential PET-OMat"}, "values": {"filled_shells": {"Ge 4s": {"electrons_per_atom": 1.9, "centre_eV": -7.6, "lower_mark_eV": -11.1, "upper_mark_eV": -1.5}, "Ge 4p": {"electrons_per_atom": 1.9, "centre_eV": null, "lower_mark_eV": null, "upper_mark_eV": -2.0}, "Sb 5s": {"electrons_per_atom": 1.9, "centre_eV": -9.09, "lower_mark_eV": -12.4, "upper_mark_eV": -2.8}, "Sb 5p": {"electrons_per_atom": 2.8, "centre_eV": -3.79, "lower_mark_eV": null, "upper_mark_eV": -1.2}, "Se 4p": {"electrons_per_atom": 4.4, "centre_eV": -3.64, "lower_mark_eV": -7.2, "upper_mark_eV": -1.4}}, "states_at_the_fermi_level_per_eV_per_atom": 0.014, "mean_states_per_eV_per_atom_in_ranges_from_the_fermi_level": {"−1.5 to 0 eV": 0.33, "−0.3 to 0 eV": 0.056, "0 to 0.3 eV": 0.028, "0 to 1.5 eV": 0.46}, "shares_at_the_fermi_level_percent": {"Sb 5p": 51, "Ge 4p": 16, "Se 4p": 15, "Sb 5s": 5, "Ge 4s": 1, "the rest": 12}, "states_at_the_fermi_level_per_eV_per_atom_of_its_element": {"Ge 4s": 0.001, "Ge 4p": 0.021, "Sb 5s": 0.002, "Sb 5p": 0.016, "Se 4p": 0.005}}, "ground_state": {"method": "r²SCAN+rVV10", "program": "our DFT code", "energy_above_hull_meV_per_atom": 36, "magnetic_order": "none"}, "notes_on_the_results": {"notes": ["Part of Ge 4p lies far down, among the s bands, which pull its lower mark down to −13.2 eV, and can pull its centre too, which comes out at −4.89 eV, so neither is given as a value.", "Part of Sb 5p lies far down, among the s bands, which pull its lower mark down to −9.5 eV, so that isn't given as a value.", "Within 1.5 eV of the Fermi level the density of states, per eV and atom and averaged over about 0.1 eV, is highest (0.94) at +1.05 eV. Within 1.5 eV of the Fermi level it is lowest (0.007) at +0.05 eV.", "The remaining notes are on the crystal's structure and ground state.", "The ground state's bands, in r²SCAN+rVV10, touch or overlap only slightly, and that functional can close a real gap."]}, "run_times": {"this_property": ["Our DFT code, r²SCAN+rVV10 single point with density of states (9 atoms, 192 k-points, 1,444-point k-mesh for the density of states): 17 s on 16 vCPUs (AMD EPYC)."]}}